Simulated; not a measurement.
{"material": "amorphous Si₉₃N₇ at 2.479 g/cm³", "family": "covalent amorphous films", "design": {"base": "Si", "second": "N", "second_percent": 7, "third": null, "third_percent": 0, "fourth": null, "fourth_percent": 0, "packing": 104}, "nominal_atomic_percent": {"N": 7.0, "Si": 93.0}, "method": "Learned potentials (NEPs) cooled 6 melts of about 101 atoms (starting temperature 2000 to 2200 K) at 3.5 to 60 K/ps, at the design's density. Of several coolings of each, the amorphous one of lowest energy was annealed by the learned potential PET-MAD. The amorphous ones were 6 from NEP89. r²SCAN+rVV10 then relaxed each glass's atoms at 0 K. Springs hindered gas molecules from forming while it was hot, and where there is Si they also hinder any O from bonding to C or H. The density is an input. So fast a quench leaves far more dangling bonds than a real film has, and the composition may really crystallise or unmix. VASP then calculated the cells in r²SCAN+rVV10 at one k-point, without spin. A cell counts as relaxed if no force is over 0.15 eV/Å. A learned potential proposes how the ions follow a strain or a field, and directions in which it slides are pinned. That can leave one cell's modulus a fifth too high. The moduli are Voigt's averages, an upper bound. Neighbours are counted within 0.4 Å of the sum of their covalent radii but not across four-membered rings, and their means are over the atoms other than hydrogen. The mean bond length averages each kind of bond's median, and leaves out bonds to hydrogen. The formation energy is from the elements' crystals and molecules, whose runs had their own cutoff and k-meshes, with no correction. The electrons' responses are plain r²SCAN's. The spectrum is of independent electrons on a finer mesh, with the empty bands raised by HSE06's shift. The index is at 633 nm, from ε∞ in a finite field, with that spectrum's dispersion. A defect's absorption can pull a cell's index below √ε∞.", "check_against_measurements": {"summary": "Against measurements on deposited films, at their measured densities, this method's mean error, and its root-mean-square error in a change, were: Young's modulus 15% high and 31% (9 cases, and 4 with no value); index 31% high and 76% (10 cases, and 7 with no value); dielectric constant κ 4% low and 23% (13 cases, and 1 with no value). Over amorphous materials of all sorts, they were 1% high and 2% for 50 bond lengths, and 1% high and 13% for 53 coordination numbers. The index did no better than predicting no change. No formation energy or thermal conductivity was compared.", "properties": {"Young's modulus": {"bar": "missed, with an error in a change of 31%, against a bar of 22% and 143% for predicting no change", "least_change_taken_as_resolved": "37%"}, "dielectric constant κ": {"bar": "missed, with an error in a change of 23%, against a bar of 15% and 40% for predicting no change", "least_change_taken_as_resolved": "27%"}, "mean bond length": {"bar": "missed, with an error in a change of 2.7% among films, against a bar of 2% and 22% for predicting no change", "least_change_taken_as_resolved": "4%"}, "mean coordination number": {"bar": "missed, with an error in a change of 13% (15% among films), against a bar of 10% and 69% for predicting no change", "least_change_taken_as_resolved": "17%"}}, "failed": {"refractive index": "an error in a change of 76%, against a bar of 3.5% and 18% for predicting no change"}}, "caution": "Some of these results are doubtful; see the notes after them.", "density_g_per_cm3": {"mean": 2.479, "standard_error": 0.0, "cells": 6}, "youngs_modulus_gpa": {"mean": 128.141, "standard_error": 1.075, "cells": 6}, "mean_coordination": {"mean": 3.934, "standard_error": 0.008, "cells": 6}, "mean_bond_length_angstrom": {"mean": 2.28, "standard_error": 0.003, "cells": 6}, "formation_energy_ev_per_atom": {"mean": 0.147, "standard_error": 0.007, "cells": 6}, "pressure_gpa": {"mean": 2.526, "standard_error": 0.11, "cells": 6}, "reuss_lower_bound_on_youngs_modulus_gpa": 125.509, "neighbours": {"N": {"Si": {"number": 3.0, "median_distance_angstrom": 1.758}}, "Si": {"N": {"number": 0.224, "median_distance_angstrom": 1.758}, "Si": {"number": 3.779, "median_distance_angstrom": 2.342}}}, "notes_on_the_results": {"remarks": ["Cell 2 gave no response to a field. The electrons didn't reach self-consistency.", "Cell 3 gave no response to a field. Its gap in r²SCAN is under 0.25 eV, which is too narrow for a finite field.", "Cell 4 gave no response to a field. Its gap in r²SCAN is under 0.25 eV, which is too narrow for a finite field.", "Cell 1's response to a field is kept, but is doubtful. Its gap in r²SCAN is under 0.25 eV on the spectrum's finer mesh, and defect levels often inflate such a cell's ε∞, which here is 16.5.", "HSE06's highest filled and lowest empty levels at Γ, which may be a defect's, lie 0.60, 0.43, 0.25, 0.38 eV apart in the cells. It puts the six levels on each side of the gap 0.33 eV further apart, on average, than r²SCAN does."]}, "run_times": ["melt and quenches on learned NEPs in LAMMPS, and an anneal on PET-MAD-S 1.6, 6 runs (98 to 104 atoms): 4,219 to 4,647 s each on 4 vCPUs (AMD EPYC).", "r²SCAN+rVV10 relaxation in VASP, 6 runs (98 to 104 atoms): 282 to 1,615 s each on 16 vCPUs (AMD EPYC, Intel Xeon).", "r²SCAN response to a field in VASP (104 atoms): 1,263 s on 16 vCPUs (Intel Xeon).", "r²SCAN+rVV10 force constants in VASP (104 atoms): 1,137 s on 16 vCPUs (AMD EPYC).", "r²SCAN+rVV10 elastic constants in VASP, 6 runs (98 to 104 atoms): 795 to 2,096 s each on 16 vCPUs (AMD EPYC, Intel Xeon).", "HSE06 levels in VASP, 4 runs (98 to 104 atoms): 75 to 192 s each on 16 vCPUs (AMD EPYC).", "r²SCAN optical spectrum in VASP, 4 runs (98 to 104 atoms): 340 to 812 s each on 16 vCPUs (AMD EPYC).", "r²SCAN response to a field in VASP, with no result, 3 runs: 105 to 6,595 s each on 16 vCPUs (AMD EPYC)."]}